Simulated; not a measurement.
{"formula": "Sc5Sn2As", "space_group": "I4/mcm", "property": "Mössbauer parameters", "of": {"nucleus": "119Sn"}, "method": {"name": "r²SCAN", "program": "dft", "known_error": "In our tests its isomer shifts missed 27 measured ones by 0.12 mm/s on average, and its splittings were typically a quarter off, and too large for tin(II)."}, "notes": ["The parameters are for atoms at rest. Velocities are for the γ ray of 23.87 keV. The splitting has the sign of eQVzz, for the excited level's tabulated quadrupole moment Q of −132 mb (Stone, IAEA, INDC(NDS)-0833, 2021).", "The hyperfine field rests on the calculated magnetic order, leaves out its orbital and dipolar parts, and isn't given as a value. At Sb in Pd₂MnSb it was 15% too large (Phys. Rev. C 13, OSTI 7362589).", "The isomer shift is against CaSnO₃ or SnO₂, from the density at the nucleus by a straight line that is fitted to the measured shifts of 27 sites. How well it ranks similar crystals hasn't been tested.", "Spin–orbit coupling is left out, which can move the gradients at and beside Sn. In our tests it moved some heavy elements' by next to nothing, and Bi's in Bi₂Se₃ by over half.", "The gradients are those of the magnetic state, whose order, uneven filling of the orbitals or slight distortion can give a site a gradient or an asymmetry that the structure's symmetry forbids.", "Where the asymmetry is near 1, the signs and Vzz's axis say little.", "The remaining notes are on the crystal's structure and ground state.", "r²SCAN can give a metal moments that are too large, or that the real one lacks, and can choose the wrong order."], "caution": "The crystal's structure or ground state is in some doubt; see the notes after the results.", "structure": {"cell": {"a": 7.489, "c": 12.755}, "sites": [["Sc", "4c", 0, 0, 0], ["Sc", "16l", 0.1594, 0.6594, 0.1561], ["Sn", "8h", 0.358, 0.858, 0], ["As", "4a", 0, 0, 0.25]], "relaxed_in": "r²SCAN", "starting_structure": "a guess, made by putting other elements into a known structure and scaling its cell"}, "values": {"sites": {"Sn": {"isomer_shift_mm_per_s": 1.81, "quadrupole_splitting_mm_per_s": -1.01, "Vzz_1e21_V_per_m2": 11.0, "asymmetry": 0.81, "Vzz_axis": "at right angles to c (towards a neighbouring Sn)", "contact_hyperfine_field_T": null}}}, "ground_state": {"method": "r²SCAN", "program": "dft", "energy_above_hull_meV_per_atom": 182, "magnetic_order": "ferromagnetic", "kind_of_order_is_decided_in_this_method": false}, "notes_on_the_results": {"notes": ["At Sn the calculation gives a contact hyperfine field of −10.7 T, counted as positive along the crystal's net spin moment.", "By Löwdin's projections, Sn's valence shell holds 1.40 s and 3.41 p electrons, of which the p orbital along the axis of Vzz holds 1.00 electrons, and the two across it 1.21 each on average. These counts move charge from anions to cations, so they compare only between sites with like neighbours, and to about 0.03 electron. In our tests such counts followed large changes of a gradient, but not always those of about 10%. In a few test crystals an s electron was worth about +3.6 mm/s of shift, and a p electron −0.4.", "The remaining notes are on the crystal's structure and ground state.", "The magnetic order is undecided, since the lowest states are too close to rank with confidence."]}, "run_times": {"this_property": ["r²SCAN single point with electric field gradients, 2 runs (16 atoms, spin-polarised): 28 s (245 k-points) and 50 s (600 k-points) on 16 vCPUs.", "r²SCAN single point (16 atoms, 256 k-points, spin-polarised): 43 s on 16 vCPUs (AMD EPYC).", "Together these used 32 vCPU-minutes."]}}